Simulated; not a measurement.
{"property": "core-level binding energies and their shifts (XPS)", "surface": "β-Si₃N₄(0001) with 6.0 NH₂ and 6.0 NH per nm²", "species": "Hf(OEt)4 (tetraethoxohafnium), adsorbed whole. Its Hf is bonded to 1 N of the surface. It accepts 1 hydrogen bond.", "structure_from": "r²SCAN+rVV10 in our DFT code relaxed it, after a search with a learned potential. It's the lowest structure found in which the adsorbate stays whole, and its reactions, which may lead lower, weren't searched for. In that functional it lies at -1.42 eV from the clean slab and the free adsorbate.", "series": ["Core levels after adsorption of compounds of Hf on β-Si₃N₄(0001) with 6.0 NH₂ and 6.0 NH per nm², changing the ligands", "Core levels after adsorption of Hf(OEt)4 on the metals, nitrides and oxides that meet in selective deposition, changing the surface"], "slab": "The slab was cut from the bulk crystal, with five atomic planes. Its lowest layers are held at the bulk's places, and their cut bonds are capped with H. Its top was annealed with the learned potential PET-MAD-S 1.6, and r²SCAN+rVV10 then chose among several forms. Here its cell has 45 Si, 69 N, 65 H, Hf, 8 C and 4 O in all, on 1.50 nm², which makes 0.67 of the added species per nm². The crystal's own narrow channels run straight through the slab, to its held back.", "definition": "A binding energy is the energy that takes one electron out of that atom's core shell, with the other electrons relaxed and the nuclei held, as in the main line of an X-ray photoelectron spectrum (XPS). It counts from the clean face's vacuum level, with the substrate's own lines held where they are on the clean face, as spectra are aligned in practice. A measured spectrum counts from the sample's Fermi level, and so lies several eV lower, so it's the distances between the lines here, the substrate's included, that compare with one. A shift is this line less the other, so that a positive one is a higher binding energy. Its initial-state part is the change in the depth of the shell's Kohn–Sham level without a hole, and its final-state part is the rest, which is negative where the hole is better screened. Satellites, multiplets and vibrations are left out.", "method": "Plane-wave PAW DFT in VASP 6.6.1, in r²SCAN, HSE06 and PBEsol, all on that one structure, with a cutoff of 450 eV, real-space projectors, Gaussian smearing of 0.05 eV, the Γ point, and the Coulomb kernel cut off across the vacuum. The PAW files are Si_GW, N_GW, H, Hf_sv_GW, C and O. Each energy is the difference of two self-consistent total energies, with and without the hole (ΔSCF). The hole is spherical and has no spin, and the rest of the core is frozen. The runs have no spin. The electron leaves the slab. Our own classical correction turns the thin slab, with a hole in every cell, into a thick solid with one hole. It treats the hole as a charge in a layered dielectric (after Komsa and Pasquarello, Phys. Rev. Lett. 110, 095505, 2013), whose permittivity is the slab's own answer to a field in r²SCAN. With a hole the bands' fillings are held, with few or no empty bands, so VASP's warnings of too few bands and of their order are expected. The energy is minimised until a step gains under 3 meV, or for at most 16 steps (twice, if those still gain over 30), in PBEsol from the ground state's orbitals, and then in each other functional from the last one's. That aims at the state which grows out of the ground state, though where the hole pulls an empty level down, electrons can drift into it. Charges are Bader's, from critic2, and count the hole's own. They're only a rough guide to a shift, since a hole makes its atom's basin swell, and the border between two atoms of one element moves easily. So a species' gain of Bader electrons overstates what the hole draws from the slab, most of all where its atom is bonded to the surface. A bond here is a distance within about 0.4 Å of the sum of two covalent radii.", "scale": "The calculation gives only differences, so each functional is made to match one measured line of each element, which no shift depends on: Hf 4f7/2 at 14.2 eV from the Fermi level in hafnium (as given by the X-Ray Data Booklet), with HSE06 made to match r²SCAN on HfCl4 gas instead; O 1s at 539.9 eV in H2O gas (as given by Ozaki et al., 2016); C 1s at 290.84 eV in CH4 gas (as given by Wang and Chong, 2025); N 1s at 405.52 eV in NH3 gas (as given by Jana and Herbert, 2023); Si 2p3/2 at 107.1 eV in SiH4 gas (our estimate from the 107.3 eV that Ozaki et al., 2016 give for Si 2p, which we take for the doublet's centre). ", "known_errors": "Our lab check was on OH, water and small molecules on oxides, half of them on TiO₂. r²SCAN missed 14 measured shifts between two lines of one element in one sample by 0.30 eV on average, or 11% of their mean size (HSE06 by 0.31 eV and PBEsol by 0.29 eV), and by 1.1 at most, and had the right sign in 14 of the 14 of 0.2 eV or more. It missed 4 distances between lines of unlike elements by 0.34 eV on average, or 0.16% (HSE06 by 0.26 eV and PBEsol by 0.53 eV), and by 0.5 at most. That met our own marks. It had no case like this one, with such a species on this sort of substrate, so these values' errors may be larger. A transition metal's own line in a compound is less sure: r²SCAN missed 6 measured shifts of Ti, Cr, Fe and Co between gases by 0.45 eV on average, or 18% (HSE06 by 0.30 eV). The scale of Hf is set in a metallic crystal, and carries over to other materials less well. On such scales r²SCAN's binding energies of gases were off from measurements by -0.1 to +0.1 eV for Sn, -1.2 to -0.3 eV for Ti, -1.1 to -0.3 eV for Cr, +0.3 to +0.4 eV for Fe and +0.2 to +0.9 eV for Co (at most 0.3%), and no other element was tested. A distance between such a line and another element's has that error too, and shifts between like compounds should be surer. On the molecules by which we chose the PAW files, r²SCAN's shifts differed on average from those of all-electron PySCF, whose whole core relaxes, by 0.04 eV for Hf (2%; 3 molecules; 0.25 eV in the final-state part alone), 0.03 eV for O (2%; 8 molecules; 0.05 eV in the final-state part alone), 0.05 eV for C (1%; 10 molecules; 0.03 eV in the final-state part alone), 0.04 eV for N (1%; 8 molecules; 0.02 eV in the final-state part alone) and 0.18 eV for Si (7%; 6 molecules; 0.11 eV in the final-state part alone). In tests on a few insulators and semiconductors, a line moved by 0.03 eV on average and 0.16 at most with the holes twice as far apart, at the same coverage (21 holes, in PBEsol); by 0.03 eV on average and 0.10 at most with a thicker slab (9 holes, in PBEsol); by 0.01 eV on average and 0.08 at most with a finer k-mesh (15 holes, in PBEsol); by 0.03 eV on average and 0.13 at most with a cutoff of 600 eV and exact projectors (9 holes, in r²SCAN). Between our thin slabs of one compound, the distance of the substrate's own lines from each other varies by up to about 0.4 eV (0.7 in SrTiO₃). No shift of a surface species from a free molecule was checked against measurements, and such a one also has the error of the face's vacuum level. The lines are for this coverage, and include the field of the species in the other cells. In three PBEsol tests outside metals, a quarter of the coverage moved a line by 0.14 to 0.37 eV, or 14 to 27% of the species' change to the vacuum level. A line also depends on its structure: bonds 0.02 Å shorter moved one molecule's Hf 4f by 0.22 eV.", "substrate": {"about": "Its own lines are of a hole on one atom near the clean slab's middle, which is only 4 Å under its outermost atoms, moved by their initial-state shifts to the mean of that element's atoms there.", "binding_energy_eV": {"Si 2p3/2": {"r²SCAN": 104.67, "HSE06": 104.68, "PBEsol": 104.55}, "N 1s": {"r²SCAN": 400.42, "HSE06": 400.44, "PBEsol": 400.55}}, "standard_deviation_of_those_atoms'_levels_in_r²SCAN_eV": {"Si": 0.05, "N": 0.1}, "electronic_permittivity_in_the_slab's_middle_in_r²SCAN": 4.0, "change_of_the_vacuum_level_from_the_clean_face's_in_r²SCAN_eV": 0.21}, "lines": [{"line": "Hf 4f7/2", "atom": "Hf1", "which_is": "Hf in Hf(OEt)4, bonded to 4 O, and to N of the surface", "atoms_like_it_with_itself": 1, "bond_lengths_ang": {"O": [1.93, 1.95, 1.99, 2.0], "surface N": [2.35]}, "height_over_the_clean_face's_outermost_heavy_atom_ang": 2.3, "binding_energy_eV": {"r²SCAN": 20.1, "HSE06": 20.09, "PBEsol": 19.76}, "shifts": [{"from": "free Hf(OEt)4's Hf bonded to 4 O", "eV": {"r²SCAN": -1.25, "HSE06": -1.29, "PBEsol": -1.27}, "initial-state_part_in_r²SCAN_eV": -0.36, "final-state_part_in_r²SCAN_eV": -0.89}], "in_r²SCAN": {"bader_charge_without_and_with_the_hole_e": [2.58, 2.72], "species'_gain_of_bader_electrons_with_the_hole": 0.14, "correction_for_the_hole's_images_already_included_eV": 2.56}}, {"line": "O 1s", "atom": "O2", "which_is": "O in Hf(OEt)4, bonded to C and Hf", "atoms_like_it_with_itself": 4, "bond_lengths_ang": {"C": [1.4], "Hf": [1.95]}, "height_over_the_clean_face's_outermost_heavy_atom_ang": 2.4, "binding_energy_eV": {"r²SCAN": 535.18, "HSE06": 535.14, "PBEsol": 535.28}, "shifts": [{"from": "free Hf(OEt)4's O bonded to C and Hf (the mean of 4 such atoms, at 536.63 eV in r²SCAN, which lie from 536.56 to 536.74)", "eV": {"r²SCAN": -1.45, "HSE06": -1.47, "PBEsol": -1.46}, "initial-state_part_in_r²SCAN_eV": -0.6, "final-state_part_in_r²SCAN_eV": -0.85}], "in_r²SCAN": {"bader_charge_without_and_with_the_hole_e": [-1.24, -0.71], "species'_gain_of_bader_electrons_with_the_hole": 0.07, "range_of_the_like_atoms'_initial-state_shifts_from_this_one_eV": [-0.19, 0.2], "correction_for_the_hole's_images_already_included_eV": 2.56}}, {"line": "C 1s", "atom": "C3", "which_is": "C in Hf(OEt)4, bonded to 2 H, O and C", "atoms_like_it_with_itself": 4, "bond_lengths_ang": {"H": [1.1, 1.1], "O": [1.41], "C": [1.52]}, "height_over_the_clean_face's_outermost_heavy_atom_ang": 2.3, "binding_energy_eV": {"r²SCAN": 290.41, "HSE06": 290.42, "PBEsol": 290.37}, "shifts": [{"from": "free Hf(OEt)4's C bonded to 2 H, O and C", "eV": {"r²SCAN": -1.45, "HSE06": -1.48, "PBEsol": -1.48}, "initial-state_part_in_r²SCAN_eV": -0.46, "final-state_part_in_r²SCAN_eV": -0.99}], "in_r²SCAN": {"bader_charge_without_and_with_the_hole_e": [0.56, -0.56], "species'_gain_of_bader_electrons_with_the_hole": 0.07, "range_of_the_like_atoms'_initial-state_shifts_from_this_one_eV": [-0.05, 0.17], "correction_for_the_hole's_images_already_included_eV": 2.52}}, {"line": "C 1s", "atom": "C4", "which_is": "C in Hf(OEt)4, bonded to 3 H and C", "atoms_like_it_with_itself": 4, "bond_lengths_ang": {"H": [1.09, 1.09, 1.09], "C": [1.52]}, "height_over_the_clean_face's_outermost_heavy_atom_ang": 3.6, "binding_energy_eV": {"r²SCAN": 289.19, "HSE06": 289.19, "PBEsol": 289.19}, "shifts": [{"from": "free Hf(OEt)4's C bonded to 3 H and C", "eV": {"r²SCAN": -1.18, "HSE06": -1.2, "PBEsol": -1.2}, "initial-state_part_in_r²SCAN_eV": -0.35, "final-state_part_in_r²SCAN_eV": -0.83}], "in_r²SCAN": {"bader_charge_without_and_with_the_hole_e": [0.03, -1.09], "species'_gain_of_bader_electrons_with_the_hole": 0.05, "range_of_the_like_atoms'_initial-state_shifts_from_this_one_eV": [-0.02, 0.1], "correction_for_the_hole's_images_already_included_eV": 2.64}}, {"line": "N 1s", "atom": "N5", "which_is": "surface N bonded to 2 H and Si, and to Hf of the species", "atoms_like_it_with_itself": 1, "bond_lengths_ang": {"H": [1.02, 1.02], "Si": [1.77], "species Hf": [2.35]}, "hydrogen_bonds": ["donated to N, 2.05 Å from the H"], "height_over_the_clean_face's_outermost_heavy_atom_ang": 0.0, "binding_energy_eV": {"r²SCAN": 402.41, "HSE06": 402.47, "PBEsol": 402.38}, "shifts": [{"from": "the substrate's own line", "eV": {"r²SCAN": 1.99, "HSE06": 2.04, "PBEsol": 1.83}, "initial-state_part_in_r²SCAN_eV": 1.29, "final-state_part_in_r²SCAN_eV": 0.7}], "in_r²SCAN": {"bader_charge_without_and_with_the_hole_e": [-1.65, -1.47], "correction_for_the_hole's_images_already_included_eV": 2.27}}], "agreement_of_the_functionals": {"shifts_whose_sign_they_agree_on": 5, "shifts_whose_sign_they_disagree_on": 0, "their_mean_span": "0.06 eV, or 4% of the shifts' mean size"}, "clean_face's_top_atoms'_binding_energies_in_r²SCAN_eV": ["N bonded to 2 H and Si, 0.0 Å deep: 402.16", "N bonded to H and 2 Si, 1.5 Å deep: 400.95", "N bonded to 3 Si, 1.2 Å deep: 400.59", "N bonded to 3 Si, 2.9 Å deep: 400.64"], "structure": {"about": "In Å, with z along the outward normal. The atoms with lines are numbered, and the rest of the species and the slab's nearest atoms follow.", "cell_ang": [[13.158, 0.0, 0.0], [-6.579, 11.395, 0.0], [0.0, 0.0, 26.0]], "atoms": ["Hf1 0.00 0.00 0.00", "O2 -0.13 -1.94 0.14", "C3 -2.79 1.54 0.04", "C4 -1.88 -3.15 1.28", "N5 0.34 -0.48 -2.28", "C -0.39 -2.99 1.03", "H -2.07 -3.99 1.96", "H -2.28 -2.25 1.74", "H -2.41 -3.33 0.35", "H 0.13 -2.82 1.98", "H 0.02 -3.93 0.61", "C -0.14 -0.57 4.09", "C -0.11 0.70 3.25", "O -0.07 0.40 1.89", "H 0.76 -1.17 3.90", "H -1.01 -1.17 3.83", "H -0.18 -0.33 5.15", "H 0.76 1.30 3.52", "H -1.00 1.31 3.46", "C 3.44 -0.40 1.07", "C 2.90 0.94 0.60", "O 1.82 0.78 -0.28", "H 2.67 -0.94 1.64", "H 3.71 -1.02 0.21", "H 4.31 -0.27 1.71", "H 3.70 1.50 0.09", "H 2.60 1.54 1.47", "C -3.44 0.65 1.08", "O -1.66 0.94 -0.55", "H -3.73 -0.31 0.64", "H -2.75 0.45 1.90", "H -4.34 1.12 1.49", "H -3.52 1.77 -0.75", "H -2.50 2.50 0.50", "H 0.00 -1.43 -2.44", "H 1.35 -0.58 -2.22", "Si -0.06 0.46 -3.72", "H -1.30 2.64 -1.58", "H -4.41 -0.91 -1.46", "H -0.91 -4.40 -1.43", "H 2.30 2.73 -1.43", "H -2.91 -0.45 -2.01", "H -2.13 1.17 -3.02", "H 4.76 0.44 -1.95", "H -2.09 -3.50 -2.17", "H 5.64 -0.87 -1.47", "N -1.75 0.61 -3.77", "H 1.36 -2.95 -3.12", "N 0.60 2.02 -3.55", "N 0.59 -2.86 -3.78", "H 3.70 3.35 -2.11", "N -3.87 -0.65 -2.27", "N 0.37 -0.40 -5.17", "H 3.10 0.17 -2.92", "N 5.16 -0.44 -2.25", "N -1.45 -4.27 -2.28", "H -2.14 4.02 -2.11", "N -1.34 3.43 -2.22"]}, "run_times": ["the ground state of a slab in VASP, in PBEsol and then r²SCAN and then HSE06, with its answer to a field (192 atoms): 1,677 s on 16 vCPUs (AMD EPYC).", "a core hole of a slab in VASP, in PBEsol and then r²SCAN and then HSE06, 5 runs (192 atoms): 1,067 to 2,935 s each on 16 vCPUs (AMD EPYC, Intel Xeon)."]}